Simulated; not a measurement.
{"formula": "Ga2SeS2", "space_group": "Cc", "property": "elastic stiffness", "method": {"name": "r²SCAN, from the stresses under strains of about 1% with the atoms relaxed, at 0 K", "program": "dft", "known_error": "In our tests of r²SCAN on semiconductors and insulators without moments, the bulk modulus was typically 6% from the measured one (167 crystals), and the shear modulus 4%, mostly too high (57)."}, "notes": ["The constants are the independent ones, in Voigt's notation, with x along a and y in the plane of a and b.", "The first three moduli are a polycrystal's, as Hill's means of Reuss's and Voigt's bounds, and they give the sound speeds and the Debye temperature. The hydrostatic bulk modulus is a single crystal's, in the limit of zero pressure. The minimum conductivity is Cahill's estimate of what vibrations alone would carry in the same solid fully disordered, at high temperature, and isn't the crystal's.", "An elastically stable crystal can still have unstable vibrations.", "The remaining notes are on the crystal's structure and ground state.", "The gap in r²SCAN is typically 20 to 30% too narrow, by our tests."], "structure": {"cell": {"a": 11.375, "b": 6.634, "c": 7.21, "beta": 121.1}, "sites": [["Ga", "4a", 0, 0.0601, 0], ["Ga", "4a", 0.1631, 0.3959, 0.4982], ["Se", "4a", 0.0225, 0.4151, 0.106], ["S", "4a", 0.2011, 0.0909, 0.6407], ["S", "4a", 0.3643, 0.4217, 0.123]], "relaxed_in": "r²SCAN", "starting_structure": "a calculated one from the Open Quantum Materials Database"}, "values": {"bulk_modulus_GPa": 35.1, "shear_modulus_GPa": 24.1, "young_modulus_GPa": 58.9, "poisson_ratio": 0.22, "elastically_stable": true, "elastic_constants_GPa": {"C11": 59.9, "C12": 16.8, "C13": 16.2, "C22": 54.8, "C23": 22.5, "C33": 102, "C44": 24.2, "C55": 24.6, "C66": 21.2, "C15": -3.5, "C25": -0.3, "C35": -5.0, "C46": -2.1}, "density_g_per_cm3": 4.03, "hydrostatic_bulk_modulus_GPa": 33.7, "bulk_modulus_bounds_GPa": [33.7, 36.4], "shear_modulus_bounds_GPa": [23.5, 24.7], "universal_anisotropy_index": 0.35, "bulk_over_shear_modulus": 1.45, "young_moduli_along_x_y_z_GPa": [53.5, 46.7, 90.4], "linear_compressibilities_along_x_y_z_per_TPa": [11.9, 12.4, 5.31], "longitudinal_sound_speed_km_per_s": 4.09, "transverse_sound_speed_km_per_s": 2.45, "mean_sound_speed_km_per_s": 2.71, "debye_temperature_K": 282, "minimum_lattice_thermal_conductivity_W_per_m_K": 0.61}, "ground_state": {"method": "r²SCAN", "program": "dft", "energy_above_hull_meV_per_atom": 2, "magnetic_order": "none"}, "run_times": {"this_property": ["r²SCAN relaxation in a fixed cell for the elastic constants, 9 runs (10 atoms, 84 k-points): from 11 s (5 steps) to 28 s (6 steps) on 16 vCPUs, summing to 2.6 min."]}}